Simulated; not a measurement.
{"formula": "LaNiC2", "space_group": "Amm2", "property": "sound speeds, the Debye temperature, and rough estimates of the thermal conductivity", "method": {"name": "Christoffel's equation for sound, starting from the crystal as relaxed in BEEF-vdW", "program": "VASP 6.6.1", "run_in": "BEEF-vdW", "by_quantity": ["Debye temperature, longitudinal speed of sound, transverse speed of sound: BEEF-vdW, from the elastic constants"], "in_general": "The elastic constants, from strained cells in the ground state's own method, give the speeds and the Debye temperature. Cahill's model gives the conductivity of a glass, and Slack's formula a rough one for the crystal, with no scattering calculated and the anharmonicity guessed from Poisson's ratio. In our test on 51 measured crystals, with r²SCAN's elastic constants, Slack's was typically off by a factor of 2.6, either way. The ground state's own program gives the stresses. Our own scripts fit the elastic constants to them, and apply the published formulas."}, "values": {"longitudinal_sound_speed_of_a_polycrystal_in_km/s": 5.86, "shear_sound_speed_of_a_polycrystal_in_km/s": 3.35, "Debye_mean_of_the_sound_speeds_in_km/s": 3.69, "highest_sound_speed_in_any_direction_in_km/s": 6.57, "lowest_sound_speed_in_any_direction_in_km/s": 2.97, "acoustic_impedance_of_a_polycrystal_in_MRayl": 37.9, "Debye_temperature_from_the_elastic_constants_in_K": 454, "least_lattice_thermal_conductivity_at_300_K_by_Cahill's_model_in_W/(m_K)": 1.03, "lattice_thermal_conductivity_at_300_K_by_Slack's_formula_in_W/(m_K)": null}, "structure": {"cell": {"a": 3.995, "b": 4.585, "c": 6.201}, "sites": [["La", "2a", 0, 0, 0], ["Ni", "2b", 0.5, 0, 0.3864], ["C", "4e", 0.5, 0.1479, 0.6971]], "relaxed_in": "BEEF-vdW", "starting_structure": "a calculated one from the Materials Project"}, "notes_on_the_results": {"notes": ["Sound, from the elastic constants by VASP's BEEF-vdW: in a polycrystal 5.86 km/s lengthwise and 3.35 in shear, from a bulk modulus of 125 GPa, a shear modulus of 72.6 GPa and a density of 6.48 g/cm³. Its acoustic impedance is 37.9 MRayl.", "The three waves' speeds in km/s are 5.13, 3.37 and 3.08 along a; 6.53, 3.87 and 3.08 along b; 5.79, 3.87 and 3.37 along c. Over all directions they range from 2.97 to 6.57.", "Debye temperature: 454 K, from a mean speed of 3.69 km/s, which is over the single crystal's directions and weights the slowest waves most.", "Cahill's model gives 1.03 W/(m K) at 300 K for the conductivity that its lattice would have as a glass, which is roughly the least that it could have.", "In BEEF-vdW it is a metal, whose electrons carry and scatter heat, so Slack's estimate is left out."]}, "run_times": {"this_calculation": ["The learned potential PET-OMat, finite-difference Hessian to precondition DFT's relaxation, 6 runs (4 atoms): 10 to 13 s each on 4 vCPUs (AMD EPYC), summing to 67 s.", "VASP, BEEF-vdW relaxation in a fixed cell for the elastic constants, 6 runs (4 atoms, 19×19×19 k-mesh): from 30 min to 46 min (both of those: 3 steps) on 16 vCPUs, summing to 3.7 h.", "Together these used 59 vCPU-hours."]}}